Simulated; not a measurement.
{"formula": "TlPbSbCl6", "space_group": "P-31c", "property": "effective masses", "method": {"name": "r²SCAN+rVV10 without spin–orbit coupling or phonons, as the bare bands' conductivity masses, averaged over each edge's carriers at 300 K", "program": "The DFT code and BoltzTraP2 26.3.1", "known_error": "Without spin–orbit coupling, masses in compounds of Tl, Pb, Bi, Po or At can be far off, and in our tests on two lead chalcogenides were about four times the measured ones or more."}, "notes": ["A carrier's mass is the harmonic mean over directions.", "The distance to the next band is the least at one k-point, among the states within 0.1 eV of the edge.", "Spin–orbit coupling on its heavy atoms can change the masses markedly.", "The remaining notes are on the crystal's structure and ground state.", "Without spin–orbit coupling, the gap in r²SCAN+rVV10 of a halide of Tl or Pb is typically about 10% too narrow.", "With spin–orbit coupling a gap in r²SCAN+rVV10 is usually too narrow, so it needn't be nearer the real one than the gap without."], "values": {"electron_mass_mₑ": 0.73, "electron_masses_by_direction_mₑ": {"in the ab plane": 0.63, "along c": 1.1}, "electron_density_of_states_mass_mₑ": 0.78, "effective_density_of_conduction_states_at_300_K_per_cm3": 1.7e+19, "conduction_bottom_at": "Γ", "distance_to_the_next_conduction_band_eV": 0.15, "hole_mass_mₑ": 0.83, "hole_masses_by_direction_mₑ": {"in the ab plane": 0.87, "along c": 0.77}, "hole_density_of_states_mass_mₑ": 0.79, "effective_density_of_valence_states_at_300_K_per_cm3": 1.8e+19, "valence_top_at": "Γ", "distance_to_the_next_valence_band_eV": 0.37}, "structure": {"cell": {"a": 7.251, "c": 12.913}, "sites": [["Tl", "2b", 0, 0, 0], ["Pb", "2c", "1/3", "2/3", 0.25], ["Sb", "2d", "2/3", "1/3", 0.25], ["Cl", "12i", 0.0241, 0.38, 0.6295]], "relaxed_in": "r²SCAN+rVV10", "starting_structure": "a calculated one from the Alexandria database"}, "ground_state": {"method": "r²SCAN+rVV10", "program": "dft", "energy_above_hull_meV_per_atom": 76, "magnetic_order": "none"}, "run_times": {"this_property": ["r²SCAN+rVV10 single point with band energies, 5 runs (18 atoms, 32 k-points): from 7 s (bands at 24 k-points) to 70 s (bands at 320 k-points) on 16 vCPUs (Intel Xeon), summing to 3.1 min.", "r²SCAN+rVV10 single point with band energies (18 atoms, 32 k-points, bands at 3 k-points): 10 s on 4 vCPUs (Intel Xeon).", "BoltzTraP2, band interpolation and Boltzmann transport (18 atoms, 6 bands, 246 irreducible k-points): 12 s on 4 vCPUs (AMD EPYC).", "Together these used 51 vCPU-minutes."]}}